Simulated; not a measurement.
{"material": "amorphous SiO₂/largely crystalline HfO₂ with an oxide layer of 75% Zr and 25% Lu", "family": "dipole layers between amorphous silica and largely crystalline hafnia", "design": {"dopant": "Zr", "codopant": "Lu", "share": 25}, "added_cations_1e14_per_cm2": {"Lu": 1.81, "Zr": 5.44}, "method": "Learned potentials made this structure. NEP89 quenched the two films, and PET-MAD relaxed them, and then, with every mass set to 25 u, melted the middle of the stack at 5000 K, held it at 3200 K for 4.5 ps, cooled it to 1400 K in 9 ps and then to 100 K, and relaxed it. r²SCAN at 500 eV (PAW, Γ point, dipole correction) then relaxed it for up to 12 steps, towards 0.12 eV/Å. Atoms tagged 0 stayed where the potentials put them, and those tagged 2 moved as one body. The undoped stacks' and crystalline oxides' values were calculated beforehand in the DFT code, with the same PAW files. A threshold shift is the vacuum step of a blank, which is the same stack with a layer of HfO₂, less this stack's.", "check_against_measurements": "This method missed its check: for six elements, differences between mean shifts were 0.32 V off, where 0.25 was allowed and predicting no change gives 0.44. That supports a large change's direction, and not its size. The other quantities are unchecked. No measured shift was compared for Lu. No measured shift was compared for Zr.", "limits": "There is no silicon channel, gate metal or fixed charge, and the layer was put at the interface by hand. The potentials have no explicit long-range electrostatics. PET-MAD's energies favour large dipoles more than r²SCAN's do, so it probably exaggerates differences between layers. The slab's free faces can set its gap. The melt's height is fixed by an assumed volume for each oxide, which the added thickness mostly repeats.", "note": "This is one small glass. Its step scatters from glass to glass by 0.6 to 1.2 V, depending on the layer, so only the mean of many is a prediction. A state's shares are as the DFT code divides it among the atoms, and another division would give other shares.", "zero_of_the_shifts": "The blank only adds HfO₂ to HfO₂, which should shift nothing, yet its vacuum step lies 0.26 ± 0.05 V from that of the stack with no layer, for an unknown cause. So the zero of these shifts is unsure by about that much, and those from the blank were mostly more negative than the measured ones. This layer's mean shift is negative from the blank and positive from the stack with no layer, so the calculation doesn't show which way it moves a threshold.", "threshold_shift_of_all_cells_V": {"mean": -0.093, "standard_error": 0.061, "cells": 127, "mean_from_the_stack_with_no_layer": 0.165}, "r2SCAN": {"vacuum_step_hafnia_less_silica_eV": -1.224, "slab_gap_eV": 4.265, "highest_filled_state_shares": {"Si": 0.0, "O": 0.95, "Hf": 0.04, "Zr": 0.0, "Lu": 0.0}, "lowest_empty_state_shares": {"Si": 0.0, "O": 0.33, "Hf": 0.1, "Zr": 0.57, "Lu": 0.01}, "threshold_shift_V": -0.255, "largest_force_left_eV_per_angstrom": 0.077, "dopants": {"Lu": {"effective_coordination_number": 4.43, "oxygen_bond_angstrom": 2.173, "share_of_its_oxygens_on_Si": 0.56, "share_of_its_oxygens_on_Hf": 0.33}, "Zr": {"effective_coordination_number": 4.93, "oxygen_bond_angstrom": 2.058, "share_of_its_oxygens_on_Si": 0.25, "share_of_its_oxygens_on_Hf": 0.58}}, "Si_O_Si_bridges": 44, "oxygens_on_one_Si": 8, "O_O_bonds": 0}, "structure_from_the_learned_potentials": {"cell_angstrom": [10.5, 10.5, 29.0], "elements": "Si O Si O O O O O O Si O O Si O O O Si O O O Si O O O Si O O O O O Si O Si Si Si Si Si Si O O O O O Si Si O O O Si O O Si O Si Si O O Si O Si O O O O Si O O O O O Si O O Hf O O O O O O O O Hf Hf O Hf O O Hf O O O O O O O O O Hf Hf Hf Hf Hf Hf Hf O Hf O O O O O Hf Hf Hf Hf O O O Hf O O O Hf O O O Hf O O O O O Hf Hf O O O O Hf O Hf O O O O O O O O O Zr Lu O O O Zr O Zr O O Zr Lu Zr Zr O O", "tags": "00101001100001000111111100000101000011100011011011010110011001000110111021122122111211212121211222121211122111121121221122221122221212211212122111111111111111111111111", "positions_angstrom": [[4.132, 8.754, 5.829], [2.688, 8.373, 5.127], [7.649, 10.199, 12.54], [7.721, 10.191, 6.19], [9.76, 1.592, 15.445], [3.812, 10.216, 6.437], [1.936, 1.716, 5.947], [4.314, 2.806, 10.09], [3.982, 9.106, 12.104], [5.612, 3.394, 6.541], [0.353, 2.418, 8.037], [10.269, 0.332, 6.543], [8.254, 7.881, 8.364], [9.394, 2.77, 10.237], [8.756, 3.938, 7.799], [3.432, 5.638, 8.247], [9.342, 2.672, 8.631], [2.288, 1.398, 10.772], [2.513, 1.389, 16.543], [5.802, 4.98, 10.412], [3.356, 7.822, 11.407], [5.533, 4.922, 13.242], [8.376, 1.094, 12.198], [1.413, 6.199, 9.887], [0.407, 1.832, 6.499], [3.043, 1.366, 8.217], [9.001, 9.326, 8.347], [4.945, 4.82, 6.118], [0.233, 7.231, 5.449], [1.83, 7.681, 11.927], [9.237, 6.753, 5.887], [3.382, 7.907, 9.781], [8.638, 3.799, 6.173], [2.546, 6.866, 8.872], [3.883, 5.871, 6.692], [1.753, 7.31, 5.974], [0.876, 6.436, 11.432], [6.088, 9.239, 15.153], [4.481, 0.184, 9.998], [9.83, 2.774, 5.672], [2.514, 5.866, 5.797], [5.71, 3.415, 8.145], [8.723, 3.649, 12.649], [2.798, 1.763, 12.283], [7.04, 8.724, 5.971], [6.543, 5.115, 16.301], [2.989, 3.344, 12.438], [8.46, 1.379, 8.153], [5.74, 3.473, 9.785], [4.305, 1.108, 12.477], [4.424, 7.41, 6.717], [8.328, 7.45, 11.405], [5.634, 8.903, 5.167], [5.671, 5.729, 11.835], [8.334, 2.606, 11.489], [9.16, 6.843, 7.51], [8.917, 5.226, 5.459], [3.511, 1.458, 9.716], [7.868, 7.49, 9.862], [3.354, 1.25, 6.648], [6.888, 8.104, 7.493], [9.778, 6.769, 11.424], [7.098, 3.296, 5.876], [4.581, 2.198, 6.137], [8.854, 0.055, 7.303], [1.79, 1.047, 13.317], [6.904, 2.71, 10.646], [1.863, 7.658, 7.594], [7.078, 6.617, 12.14], [4.285, 6.564, 11.821], [4.788, 10.382, 11.554], [8.114, 7.74, 5.224], [9.175, 1.604, 23.819], [6.79, 1.578, 18.618], [8.125, 5.097, 20.182], [6.366, 1.602, 23.869], [9.176, 5.107, 23.816], [8.171, 10.43, 18.218], [1.436, 3.353, 22.057], [3.931, 8.603, 23.82], [8.038, 8.663, 20.132], [0.055, 5.26, 19.523], [1.413, 4.944, 18.065], [10.47, 10.351, 23.445], [3.449, 5.959, 15.251], [4.137, 3.365, 19.71], [3.926, 1.609, 23.815], [5.284, 5.124, 19.408], [7.803, 1.604, 22.346], [5.542, 10.424, 18.243], [3.967, 6.852, 21.86], [9.67, 9.173, 15.445], [9.182, 8.605, 23.819], [8.12, 1.589, 20.214], [5.04, 7.472, 17.751], [3.923, 5.107, 23.82], [6.365, 5.102, 23.87], [3.961, 3.36, 21.86], [6.865, 4.997, 18.184], [5.22, 6.853, 23.445], [6.684, 8.656, 18.47], [2.555, 5.104, 22.344], [9.467, 3.372, 19.708], [9.28, 6.914, 19.7], [4.041, 6.84, 19.673], [6.686, 3.354, 22.056], [10.473, 6.853, 23.441], [0.131, 1.607, 20.042], [6.788, 1.297, 16.404], [5.368, 1.639, 20.115], [2.829, 10.274, 18.421], [9.212, 3.352, 21.862], [3.742, 7.585, 16.194], [1.594, 1.588, 18.53], [7.803, 5.104, 22.345], [4.245, 10.337, 19.827], [9.215, 10.352, 21.861], [1.116, 5.104, 23.867], [4.71, 9.997, 15.541], [9.528, 10.39, 19.787], [1.116, 1.602, 23.873], [6.372, 8.605, 23.871], [6.689, 10.352, 22.053], [5.215, 3.354, 23.443], [7.724, 6.834, 18.313], [5.329, 8.539, 20.006], [6.691, 6.855, 22.059], [5.223, 10.352, 23.444], [1.439, 10.354, 22.057], [3.966, 10.35, 21.862], [0.099, 8.625, 20.032], [9.216, 6.855, 21.859], [5.55, 7.757, 14.746], [2.558, 8.605, 22.346], [2.552, 1.604, 22.346], [2.748, 3.419, 18.244], [2.869, 5.121, 20.211], [1.442, 6.855, 22.051], [7.153, 10.071, 14.136], [10.466, 3.352, 23.446], [2.836, 1.643, 20.177], [7.808, 8.604, 22.347], [1.123, 8.602, 23.868], [2.787, 8.495, 20.186], [8.506, 8.871, 12.17], [6.343, 10.064, 11.636], [0.699, 5.482, 16.301], [2.621, 6.788, 18.122], [7.089, 8.978, 16.401], [7.973, 3.299, 18.298], [4.379, 2.832, 14.982], [1.478, 8.702, 18.499], [6.932, 6.059, 14.572], [5.253, 2.811, 17.914], [1.513, 3.522, 14.688], [0.27, 3.157, 18.075], [1.203, 1.642, 15.092], [0.308, 10.441, 18.087], [10.468, 7.378, 15.896], [9.114, 6.261, 14.665], [1.036, 5.322, 12.569], [8.587, 0.143, 16.15], [10.2, 4.545, 13.923], [3.49, 4.289, 14.083], [4.721, 1.499, 16.334], [10.261, 7.494, 17.863], [1.858, 8.335, 16.231]]}, "structure_after_r2SCAN": {"cell_angstrom": [10.5, 10.5, 29.0], "elements": "Si O Si O O O O O O Si O O Si O O O Si O O O Si O O O Si O O O O O Si O Si Si Si Si Si Si O O O O O Si Si O O O Si O O Si O Si Si O O Si O Si O O O O Si O O O O O Si O O Hf O O O O O O O O Hf Hf O Hf O O Hf O O O O O O O O O Hf Hf Hf Hf Hf Hf Hf O Hf O O O O O Hf Hf Hf Hf O O O Hf O O O Hf O O O Hf O O O O O Hf Hf O O O O Hf O Hf O O O O O O O O O Zr Lu O O O Zr O Zr O O Zr Lu Zr Zr O O", "tags": "00101001100001000111111100000101000011100011011011010110011001000110111021122122111211212121211222121211122111121121221122221122221212211212122111111111111111111111111", "positions_angstrom": [[4.132, 8.754, 5.829], [2.688, 8.373, 5.127], [7.708, 10.183, 12.427], [7.721, 10.191, 6.19], [9.775, 1.744, 15.276], [3.812, 10.216, 6.437], [1.936, 1.716, 5.947], [4.321, 2.828, 10.078], [3.965, 9.175, 12.023], [5.612, 3.394, 6.541], [0.353, 2.418, 8.037], [10.269, 0.332, 6.543], [8.254, 7.881, 8.364], [9.396, 2.802, 10.231], [8.756, 3.938, 7.799], [3.432, 5.638, 8.247], [9.342, 2.672, 8.631], [2.379, 1.309, 10.766], [2.593, 1.467, 16.419], [5.802, 5.027, 10.342], [3.365, 7.855, 11.377], [5.558, 4.906, 13.143], [8.391, 1.1, 12.112], [1.448, 6.176, 9.9], [0.407, 1.832, 6.499], [3.043, 1.366, 8.217], [9.001, 9.326, 8.347], [4.945, 4.82, 6.118], [0.233, 7.231, 5.449], [1.862, 7.656, 11.942], [9.237, 6.753, 5.887], [3.368, 7.936, 9.754], [8.638, 3.799, 6.173], [2.546, 6.866, 8.872], [3.883, 5.871, 6.692], [1.753, 7.31, 5.974], [0.919, 6.398, 11.446], [6.183, 9.215, 15.032], [4.605, 0.218, 9.913], [9.83, 2.774, 5.672], [2.514, 5.866, 5.797], [5.71, 3.415, 8.145], [8.738, 3.667, 12.664], [2.913, 1.718, 12.255], [7.04, 8.724, 5.971], [6.667, 5.135, 16.206], [3.029, 3.307, 12.386], [8.46, 1.379, 8.153], [5.745, 3.498, 9.775], [4.454, 1.123, 12.403], [4.424, 7.41, 6.717], [8.39, 7.429, 11.38], [5.634, 8.903, 5.167], [5.696, 5.759, 11.773], [8.342, 2.647, 11.485], [9.16, 6.843, 7.51], [8.917, 5.226, 5.459], [3.572, 1.456, 9.69], [7.896, 7.467, 9.852], [3.354, 1.25, 6.648], [6.888, 8.104, 7.493], [9.823, 6.728, 11.409], [7.098, 3.296, 5.876], [4.581, 2.198, 6.137], [8.854, 0.055, 7.303], [1.946, 0.96, 13.296], [6.907, 2.76, 10.656], [1.863, 7.658, 7.594], [7.124, 6.613, 12.091], [4.345, 6.637, 11.783], [4.87, 10.379, 11.467], [8.114, 7.74, 5.224], [9.352, 1.721, 23.641], [6.926, 1.689, 18.444], [8.291, 5.221, 20.01], [6.543, 1.718, 23.692], [9.353, 5.223, 23.639], [8.336, 10.567, 18.006], [1.613, 3.47, 21.88], [4.108, 8.719, 23.642], [8.212, 8.797, 19.948], [0.203, 5.362, 19.334], [1.51, 5.052, 17.839], [10.647, 10.468, 23.268], [3.544, 5.97, 15.146], [4.27, 3.469, 19.533], [4.103, 1.726, 23.637], [5.438, 5.202, 19.254], [7.98, 1.72, 22.168], [5.712, 10.504, 18.091], [4.144, 6.969, 21.683], [9.833, 9.324, 15.291], [9.359, 8.722, 23.642], [8.281, 1.692, 20.028], [5.202, 7.523, 17.619], [4.1, 5.223, 23.643], [6.542, 5.219, 23.693], [4.138, 3.477, 21.682], [7.037, 5.156, 18.078], [5.397, 6.97, 23.268], [6.833, 8.746, 18.322], [2.732, 5.221, 22.166], [9.606, 3.477, 19.53], [9.472, 7.04, 19.528], [4.187, 6.934, 19.505], [6.863, 3.47, 21.879], [10.65, 6.97, 23.264], [0.287, 1.729, 19.877], [6.859, 1.376, 16.213], [5.55, 1.74, 19.97], [3.019, 10.382, 18.246], [9.389, 3.469, 21.685], [3.856, 7.602, 16.066], [1.744, 1.715, 18.378], [7.98, 5.22, 22.168], [4.417, 10.437, 19.662], [9.392, 10.468, 21.684], [1.294, 5.221, 23.69], [4.791, 9.933, 15.447], [9.682, 10.509, 19.598], [1.293, 1.719, 23.696], [6.549, 8.722, 23.694], [6.866, 10.469, 21.876], [5.392, 3.47, 23.266], [7.921, 6.963, 18.146], [5.494, 8.635, 19.858], [6.868, 6.971, 21.882], [5.4, 10.468, 23.266], [1.616, 10.47, 21.88], [4.143, 10.467, 21.685], [0.266, 8.742, 19.844], [9.393, 6.972, 21.682], [5.69, 7.728, 14.618], [2.735, 8.721, 22.168], [2.729, 1.721, 22.169], [2.85, 3.56, 18.08], [3.035, 5.237, 20.049], [1.619, 6.972, 21.874], [7.219, 10.088, 14.021], [10.643, 3.469, 23.268], [3.001, 1.755, 20.0], [7.985, 8.72, 22.169], [1.3, 8.719, 23.691], [2.943, 8.589, 19.991], [8.6, 8.868, 12.104], [6.401, 9.952, 11.548], [0.754, 5.542, 16.062], [2.775, 6.858, 17.927], [7.216, 9.028, 16.26], [8.077, 3.419, 18.145], [4.478, 2.811, 14.864], [1.642, 8.821, 18.308], [7.032, 6.006, 14.438], [5.284, 2.797, 17.754], [1.605, 3.457, 14.635], [0.379, 3.259, 17.887], [1.24, 1.578, 15.002], [0.493, 10.553, 17.931], [10.568, 7.499, 15.707], [9.179, 6.345, 14.568], [1.078, 5.294, 12.591], [8.613, 0.258, 15.921], [10.273, 4.522, 14.015], [3.54, 4.264, 14.021], [4.787, 1.475, 16.223], [10.45, 7.563, 17.688], [1.992, 8.401, 16.059]]}, "run_times": ["melt and quench of 2 cells with the learned potential PET-MAD, 64 runs (167 atoms): 2,313 to 8,141 s each on 4 vCPUs (AMD EPYC, Intel Xeon).", "r²SCAN relaxation, 128 runs (167 atoms): 123 to 738 s each on 16 vCPUs (AMD EPYC, Intel Xeon).", "HSE06 single point, 4 runs (167 atoms): 659 to 696 s each on 16 vCPUs (AMD EPYC)."]}